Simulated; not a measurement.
{"formula": "C6H16Cl4N2O4Pd", "space_group": "P-1", "property": "orbital make-up of the electronic states", "method": {"name": "r²SCAN+rVV10, with Löwdin's projections of the states", "program": "our DFT code", "known_error": "In our tests on 61 crystals, our DFT code and VASP agreed within 0.05 eV on a centre and 1 point on a share nine times in ten, but another choice of orbitals often changes a share by 10 to 60% of itself, and typically moves a centre by 0.1 eV, or by 0.3 for an early metal's d and 0.7 for a metal's p."}, "notes": ["Our DFT code projects the states on free atoms' orbitals, made orthogonal by Löwdin's method, and our own script averages over energy, so counts and shares are approximate.", "A shell's centre is the mean energy of the middle 80% of its filled states, over all its element's atoms, and its marks are the means around their 10% and 90% points. Its count includes its share of the bonds, so a formally empty shell has one too.", "Energies are from the valence-band top, and states are counted down to −12 eV. A shell may have gaps between its marks, so its centre is a mean and needn't be a level. Weight in a distant band can pull a mark far out, and the centre too.", "The shares of the highest filled and the lowest empty state are means over any states that are degenerate with them. Those within 0.3 eV can differ, since a flatter band nearby can outweigh that state.", "The rest of the states lies in shells that aren't named, such as most elements' outer s, or in no orbital, as between the atoms. Most metals' empty p shells aren't projected on, so their neighbours' counts and shares take in part of that weight.", "The remaining notes are on the crystal's structure and ground state.", "In a crystal of molecules, the gap in r²SCAN+rVV10 was typically 35 to 45% narrower than by G₀W₀ in our tests."], "caution": "Some of these results are doubtful; see the notes after them.", "structure": {"cell": {"a": 6.373, "b": 7.295, "c": 8.471, "alpha": 80.38, "beta": 84.49, "gamma": 68.14}, "sites": [["N", "2i", 0.3285, 0.2616, 0.1469], ["H", "2i", 0.1017, 0.847, 0.4534], ["H", "2i", 0.0858, 0.4791, 0.2695], ["H", "2i", 0.2129, 0.2658, 0.0683], ["H", "2i", 0.3169, 0.3779, 0.5205], ["H", "2i", 0.4169, 0.3485, 0.0921], ["H", "2i", 0.4452, 0.1171, 0.1677], ["H", "2i", 0.4601, 0.4556, 0.3479], ["H", "2i", 0.4666, 0.8023, 0.5798], ["Pd", "1a", 0, 0, 0], ["C", "2i", 0.1144, 0.1853, 0.3832], ["C", "2i", 0.2176, 0.3327, 0.2988], ["C", "2i", 0.3938, 0.3414, 0.404], ["O", "2i", 0.0508, 0.7388, 0.5164], ["O", "2i", 0.1935, 0.0096, 0.3613], ["Cl", "2i", 0.1911, 0.6842, 0.9298], ["Cl", "2i", 0.2264, 0.1301, 0.8212]], "relaxed_in": "r²SCAN+rVV10", "starting_structure": "a measured one from the Crystallography Open Database"}, "values": {"filled_shells": {"N 2p": {"electrons_per_atom": 3.9, "centre_eV": -8.09, "lower_mark_eV": -9.7, "upper_mark_eV": -5.0}, "H 1s": {"electrons_per_atom": 0.6, "centre_eV": -6.31, "lower_mark_eV": -10.2, "upper_mark_eV": -3.6}, "Pd 4d": {"electrons_per_atom": 8.8, "centre_eV": -1.29, "lower_mark_eV": -4.0, "upper_mark_eV": -0.1}, "C 2p": {"electrons_per_atom": 2.5, "centre_eV": -5.52, "lower_mark_eV": -9.2, "upper_mark_eV": -3.4}, "O 2p": {"electrons_per_atom": 4.6, "centre_eV": -4.62, "lower_mark_eV": -8.9, "upper_mark_eV": -1.8}, "Cl 3p": {"electrons_per_atom": 5.5, "centre_eV": -2.07, "lower_mark_eV": -3.9, "upper_mark_eV": -0.5}}, "shares_within_0.3_eV_of_the_valence_band_top_percent": {"Pd 4d": 66, "Cl 3p": 28, "O 2p": 1, "the rest": 4}, "shares_within_0.3_eV_of_the_conduction_band_bottom_percent": {"Cl 3p": 48, "Pd 4d": 45, "the rest": 6}, "shares_of_the_highest_filled_state_percent": {"Pd 4d": 60, "Cl 3p": 37, "N 2p": 1, "the rest": 1}, "shares_of_the_lowest_empty_state_percent": {"Cl 3p": 46, "Pd 4d": 45, "H 1s": 1, "C 2p": 1, "the rest": 7}}, "ground_state": {"method": "r²SCAN+rVV10", "program": "our DFT code", "energy_above_hull_meV_per_atom": 107, "magnetic_order": "none"}, "notes_on_the_results": {"notes": ["What a shell has below the lowest energy that is counted, as in the 2s bands of N, O and F, is left out, so its count can be short. That limit may run through a band here, so the marks and centres of H 1s may depend on it.", "The remaining notes are on the crystal's structure and ground state.", "Its volume ends 6% smaller than in the measured structure from which it began. The calculation leaves out thermal and zero-point expansion."]}, "run_times": {"this_property": ["Our DFT code, r²SCAN+rVV10 single point with density of states (33 atoms, 60 k-points, 630-point k-mesh for the density of states): 61 s on 16 vCPUs (AMD EPYC)."]}}